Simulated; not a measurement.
{"formula": "CaNiH3", "space_group": "Pm-3m", "property": "orbital make-up of the electronic states", "method": {"name": "r²SCAN, with Löwdin's projections of the states", "program": "our DFT code", "known_error": "In our tests on 61 crystals, our DFT code and VASP agreed within 0.05 eV on a centre and 1 point on a share nine times in ten, but another choice of orbitals often changes a share by 10 to 60% of itself, and typically moves a centre by 0.1 eV, or by 0.3 for an early metal's d and 0.7 for a metal's p."}, "notes": ["Our DFT code projects the states on free atoms' orbitals, made orthogonal by Löwdin's method, and our own script averages over energy, so counts and shares are approximate.", "A shell's centre is the mean energy of the middle 80% of its filled states, over all its element's atoms, and its marks are the means around their 10% and 90% points. Its count includes its share of the bonds, so a formally empty shell has one too.", "Energies are from the Fermi level, and states are counted down to −12 eV. A shell may have gaps between its marks, so its centre is a mean and needn't be a level. Weight in a distant band can pull a mark far out, and the centre too.", "Densities of states are of both spins, and are converged to about 5%, except beside narrow peaks and in dips. Those at the Fermi level are averaged over about 0.1 eV, so beside a steep edge they take in its tail.", "The rest of the states lies in shells that aren't named, such as most elements' outer s, or in no orbital, as between the atoms. Most metals' empty p shells aren't projected on, so their neighbours' counts and shares take in part of that weight.", "The empty d shell of Ca is projected on for the shares, and not for the counts.", "The d shell of Ca is wide enough to take in part of the neighbours' states, so its weight at the Fermi level can be too high."], "values": {"filled_shells": {"Ni 3d": {"electrons_per_atom": 9.0, "centre_eV": -2.21, "lower_mark_eV": -4.4, "upper_mark_eV": -1.1}, "H 1s": {"electrons_per_atom": 1.4, "centre_eV": -6.21, "lower_mark_eV": -8.4, "upper_mark_eV": -4.0}}, "states_at_the_fermi_level_per_eV_per_atom": 0.16, "mean_states_per_eV_per_atom_in_ranges_from_the_fermi_level": {"−1.5 to 0 eV": 0.26, "−0.3 to 0 eV": 0.18, "0 to 0.3 eV": 0.16, "0 to 1.5 eV": 0.13}, "shares_at_the_fermi_level_percent": {"Ni 3d": 55, "Ca 3d": 21, "H 1s": 16, "the rest": 8}, "states_at_the_fermi_level_per_eV_per_atom_of_its_element": {"Ca 3d": 0.17, "Ni 3d": 0.45, "H 1s": 0.043}}, "structure": {"cell": {"a": 3.499}, "sites": [["Ca", "1a", 0, 0, 0], ["Ni", "1b", 0.5, 0.5, 0.5], ["H", "3c", 0, 0.5, 0.5]], "relaxed_in": "r²SCAN", "starting_structure": "a measured one, of the deuterated compound, from the Crystallography Open Database"}, "ground_state": {"method": "r²SCAN", "program": "our DFT code", "energy_above_hull_meV_per_atom": 0, "magnetic_order": "none"}, "notes_on_the_results": {"notes": ["Within 1.5 eV of the Fermi level the density of states, per eV and atom and averaged over about 0.1 eV, is highest (0.45) at the lower end of that range. Within 1.5 eV of the Fermi level it is lowest (0.064) at the upper end of that range."]}, "run_times": {"this_property": ["Our DFT code, r²SCAN single point with density of states, 2 runs (5 atoms, 10×10×10 k-mesh, 19×19×19 k-mesh for the density of states): 5 to 8 s each on 4 vCPUs.", "Of these, the runs added for the analysis of the shells (methods run: r²SCAN) used 32 vCPU-seconds.", "Of these, the runs added for the analysis of the Fermi level (methods run: r²SCAN) used 20 vCPU-seconds.", "A calculation may also rest on runs that weren't added for it."]}}